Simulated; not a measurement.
{"material": "amorphous Si₉₄Ca₆ oxynitride with 80% N", "family": "silicate glasses and oxynitrides", "design": {"base": "Si", "second": "Ca", "second_percent": 6, "third": null, "third_percent": 0, "fourth": null, "fourth_percent": 0, "nitrogen": 80}, "nominal_atomic_percent": {"Ca": 2.51, "N": 46.47, "O": 11.62, "Si": 39.4}, "method": "The learned potential PET-MAD-S 1.6 cooled 6 melts of about 100 atoms (starting temperature 3800 to 4200 K) at 84 to 93 K/ps, with its pressure corrected to DFT's, to 45% of their starting temperature, and then to 300 K in a few ps. r²SCAN+rVV10 then relaxed each glass's atoms and volume at 0 K. Springs kept the hot anions from pairing. So fast a quench leaves more disorder than a real glass has, and the composition may really crystallise or unmix. VASP then calculated the cells in r²SCAN+rVV10 at one k-point, without spin. A learned potential proposes how the ions follow a strain or a field, and directions in which it slides are pinned. That can leave one cell's modulus a fifth too high. The moduli are Voigt's averages, an upper bound. Neighbours are counted within 1.32 times the cation's usual distance to its three nearest anions, and their means are over the cations. The mean bond length averages each kind of bond's median. The formation energy is from the elements' crystals and molecules, with no correction. The electrons' responses are plain r²SCAN's. The spectrum is of independent electrons on a finer mesh, with the empty bands raised by HSE06's shift. Tauc's line is fitted where α is 30,000 to 200,000 per cm, and no gap is given where it ends well below the cells' lowest transitions. The index is at 633 nm, from ε∞ in a finite field, with that spectrum's dispersion.", "check_against_measurements": {"summary": "Against measurements on dense films and bulk glasses of oxides and oxynitrides, this method's mean error, and its root-mean-square error in a change, were: density 1% low and 5% (45 cases); Young's modulus 18% low and 21% (29 cases); index 1% high and 3% (34 cases); dielectric constant κ 3% low and 37% (76 cases); Tauc gap 13% low and 23% (31 cases, and 1 with no value). Over amorphous materials of all sorts, they were 1% high and 2% for 50 bond lengths, and 1% high and 13% for 53 coordination numbers. No formation energy or thermal conductivity was compared.", "properties": {"density": {"bar": "met", "least_change_taken_as_resolved": "12%"}, "Young's modulus": {"bar": "missed, with an error in a change of 21% (23% among films), against a bar of 11% and 64% for predicting no change", "least_change_taken_as_resolved": "26%"}, "refractive index": {"bar": "missed, with an error in a change of 4.1% among films, against a bar of 3.5% and 19% for predicting no change", "least_change_taken_as_resolved": "7%"}, "dielectric constant κ": {"bar": "missed, with an error in a change of 37% (45% among films), against a bar of 15% and 90% for predicting no change", "least_change_taken_as_resolved": "45%"}, "Tauc gap": {"bar": "missed, with an error in a change of 23%, against a bar of 9% and 39% for predicting no change", "least_change_taken_as_resolved": "26%"}, "mean bond length": {"bar": "missed, with an error in a change of 2.7% among films, against a bar of 2% and 22% for predicting no change", "least_change_taken_as_resolved": "4%"}, "mean coordination number": {"bar": "missed, with an error in a change of 13% (15% among films), against a bar of 10% and 69% for predicting no change", "least_change_taken_as_resolved": "17%"}}}, "density_g_per_cm3": {"mean": 2.969, "standard_error": 0.029, "cells": 6}, "youngs_modulus_gpa": {"mean": 214.727, "standard_error": 4.223, "cells": 6}, "refractive_index": {"mean": 1.949, "standard_error": 0.017, "cells": 4}, "static_dielectric_constant": {"mean": 8.183, "standard_error": 0.413, "cells": 4}, "tauc_gap_ev": {"mean": 4.657, "standard_error": 0.165, "cells": 4}, "mean_coordination": {"mean": 4.167, "standard_error": 0.031, "cells": 6}, "mean_bond_length_angstrom": {"mean": 1.795, "standard_error": 0.007, "cells": 6}, "formation_energy_ev_per_atom": {"mean": -1.428, "standard_error": 0.016, "cells": 6}, "neighbours": {"Ca": {"N": {"number": 4.4, "median_distance_angstrom": 2.515}, "O": {"number": 1.8, "median_distance_angstrom": 2.457}}, "N": {"Ca": {"number": 0.237, "median_distance_angstrom": 2.515}, "Si": {"number": 2.917, "median_distance_angstrom": 1.739}}, "O": {"Ca": {"number": 0.386, "median_distance_angstrom": 2.457}, "Si": {"number": 2.029, "median_distance_angstrom": 1.65}}, "Si": {"N": {"number": 3.436, "median_distance_angstrom": 1.739}, "O": {"number": 0.602, "median_distance_angstrom": 1.65}}}, "spectrum": {"note": "Near and below the gap it includes the defect states that so fast a quench leaves.", "photon_energy_ev": [3.7, 4.2, 4.7, 5.2, 5.7, 6.2, 6.7, 7.2, 7.7], "epsilon_2": [0.001, 0.015, 0.052, 0.193, 0.421, 0.822, 1.362, 1.9, 2.503]}, "notes_on_the_results": {"remarks": ["HSE06's highest filled and lowest empty levels at Γ, which may be a defect's, lie 4.53, 4.58, 3.79, 4.06 eV apart in the cells. It puts the six levels on each side of the gap 0.94 eV further apart, on average, than r²SCAN does.", "Tauc's line is fitted to the cells' mean r²SCAN spectrum of independent electrons, raised by that much, where α is 30,000 to 200,000 cm⁻¹. α first reaches 10,000 cm⁻¹ at 4.85 eV and 100,000 cm⁻¹ at 6.15 eV.", "The cells' own indices are 1.912, 1.930, 1.968, 1.985, and those cells' mean density is 2.970 g/cm³."]}, "run_times": ["melt and quench on the learned potential PET-MAD-S 1.6 (with VASP's single points, to correct its pressure), 6 runs (98 to 103 atoms): 4,999 to 7,793 s each on 4 vCPUs (AMD EPYC).", "r²SCAN+rVV10 relaxation in VASP, 6 runs (98 to 103 atoms): 241 to 772 s each on 16 vCPUs (AMD EPYC).", "r²SCAN response to a field in VASP, 4 runs (98 to 100 atoms): 613 to 968 s each on 16 vCPUs (AMD EPYC, Intel Xeon).", "r²SCAN+rVV10 force constants in VASP, 4 runs (98 to 100 atoms): 445 to 828 s each on 16 vCPUs (AMD EPYC).", "r²SCAN+rVV10 elastic constants in VASP, 6 runs (98 to 103 atoms): 510 to 943 s each on 16 vCPUs (AMD EPYC, Intel Xeon).", "HSE06 levels in VASP, 4 runs (98 to 100 atoms): 63 to 172 s each on 16 vCPUs (AMD EPYC).", "r²SCAN optical spectrum in VASP, 4 runs (98 to 100 atoms): 349 to 808 s each on 16 vCPUs (AMD EPYC)."]}